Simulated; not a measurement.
{"formula": "CuMg2InSe4", "space_group": "Cm", "property": "Pockels effect", "method": {"name": "r²SCAN perturbation theory for χ⁽²⁾, the Raman tensors and the Born charges, and r²SCAN+rVV10 finite displacements for the vibrations at Γ, in a clamped cell at 0 K and at low optical frequency", "program": "The DFT code, with our own scripts for combining those by Veithen, Gonze and Ghosez's formula", "known_error": "The error of these figures isn't known, since our tests against measurement counted no such run."}, "notes": ["Copper's filled 3d levels lie too high in r²SCAN, which often makes the gap far too narrow, so the electrons' response may be several times too large.", "The remaining notes are on the crystal's structure and ground state.", "r²SCAN+rVV10 puts Cu's and Ag's filled d levels too high, so such a compound's gap is typically 0.6 to 1.1 eV too narrow, and can close."], "caution": "Some of these results are doubtful; see the notes after them.", "structure": {"cell": {"a": 15.263, "b": 4.158, "c": 7.186, "beta": 118.16}, "sites": [["Cu", "2a", 0, 0, 0], ["Mg", "2a", 0.247, 0, 0.587], ["Mg", "2a", 0.743, 0, 0.0988], ["In", "2a", 0.4896, 0, 0.5177], ["Se", "2a", 0.1809, 0, 0.194], ["Se", "2a", 0.4372, 0, 0.809], ["Se", "2a", 0.6842, 0, 0.6994], ["Se", "2a", 0.9367, 0, 0.2609]], "relaxed_in": "r²SCAN+rVV10", "starting_structure": "a calculated one, made by putting other elements into a structure from the Materials Project or the Crystallography Open Database and relaxing it with the learned potential PET-OMat"}, "values": {"largest_r_pm_per_V": null, "largest_n3r_pm_per_V": null, "largest_n3r_over_the_permittivity_along_the_field_pm_per_V": null}, "ground_state": {"method": "r²SCAN+rVV10", "program": "dft", "energy_above_hull_meV_per_atom": 45, "magnetic_order": "none"}, "notes_on_the_results": {"notes": ["This run failed a check, so its figures are only in these notes, as calculated, and aren't given as values. In r²SCAN+rVV10 the gap is only 0.25 eV, under our limit of 0.3 eV, below which a response of third order may be far off. In r²SCAN+rVV10 the least direct gap is only 0.25 eV, under our limit of 0.7 eV, below which a response of third order depends strongly on the gap, and may not be converged. In r²SCAN+rVV10 the least direct gap is only 0.25 eV, under our limit of 0.3 eV, below which the response to a field may not be converged.", "The electrons' response keeps r²SCAN's own gap, which is about 0.3 eV on its k-mesh, though a mesh can miss the band edges. The cell is clamped, as above its acoustic resonances, so the part that a piezoelectric strain adds is left out.", "r in pm/V, with its electrons' and its ions' parts in brackets, and x along a, y along b and z normal to both: r₆₂ = −24.4 (−23.8, −0.63), r₂₁ = −19.5 (−21.0, +1.52), r₃₃ = +13.1 (+10.2, +2.83), r₂₃ = +12.5 (+8.78, +3.70), r₁₃ = +9.16 (+7.21, +1.95), r₁₁ = +6.74 (+6.16, +0.58), and the other independent entries are smaller.", "The largest coefficient for any polarisation of the light and direction of the field is 29.4 pm/V, for light polarised at θ = 76° from z and φ = 127° from x, and a field at θ = 65° from z and φ = 115° from x. The clamped permittivity along that field is 10.6.", "Of that coefficient, taken as positive, the electrons give +28.4 pm/V and the ions +1.05. The ions' largest parts come from the vibrations at 217 cm⁻¹ (+1.78 pm/V, with its kinetic energy 51% on Se and 48% on In), 175 cm⁻¹ (+1.04 pm/V, with 53% on Se and 39% on Cu) and 183 cm⁻¹ (−0.91 pm/V, with 66% on Se and 26% on In).", "The electrons' refractive index n at low frequency is 2.509 for light polarised at θ = 63° from z and φ = 0° from x; 2.798 along b; 2.876 at θ = 27° from z and φ = 180° from x (x lies along a, and z is normal to a and b). A field E changes the refractive index n by −n³rE/2.", "The product n³r reaches 631 pm/V, for about the same light and field as r.", "The ratio of n³r to the clamped permittivity along the field reaches 59.8 pm/V, for about the same light and field as n³r."]}, "run_times": {"this_property": ["r²SCAN DFPT Raman tensors and χ⁽²⁾ with their ground state (8 atoms, 48 k-points, 972-point k-mesh for the density and further k-points of its own for the field's response): 14 min on 16 vCPUs (AMD EPYC).", "r²SCAN+rVV10 finite-difference Γ-point phonons with their ground state (8 atoms, 192 k-points): 3.5 min on 16 vCPUs (AMD EPYC).", "r²SCAN DFPT permittivity and Born charges with their ground state (8 atoms, 192 k-points, 1,125-point k-mesh for the density and further k-points of its own for the field's response): 1.9 min on 16 vCPUs (AMD EPYC).", "Together these used 5.1 vCPU-hours."]}}